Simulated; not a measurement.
{"formula": "La2ZnAl", "space_group": "Pmm2", "property": "orbital make-up of the electronic states", "method": {"name": "r²SCAN, with Löwdin's projections of the states", "program": "our DFT code", "known_error": "In our tests on 61 crystals, our DFT code and VASP agreed within 0.05 eV on a centre and 1 point on a share nine times in ten, but another choice of orbitals often changes a share by 10 to 60% of itself, and typically moves a centre by 0.1 eV, or by 0.3 for an early metal's d and 0.7 for a metal's p."}, "notes": ["Our DFT code projects the states on free atoms' orbitals, made orthogonal by Löwdin's method, and our own script averages over energy, so counts and shares are approximate.", "A shell's centre is the mean energy of the middle 80% of its filled states, over all its element's atoms, and its marks are the means around their 10% and 90% points. Its count includes its share of the bonds, so a formally empty shell has one too.", "In our tests against measurement (in arXiv:1505.05245 and arXiv:2007.11150), r²SCAN put the d states of Zn and Cd 1.6 to 3.2 eV too high.", "Energies are from the Fermi level, and states are counted down to −12 eV, or −17 for La 5d, Zn 3d and Al 3p. A shell may have gaps between its marks, so its centre is a mean and needn't be a level. Weight in a distant band can pull a mark far out, and the centre too.", "Densities of states are of both spins, and are converged to about 5%, except beside narrow peaks and in dips. Those at the Fermi level are averaged over about 0.1 eV, so beside a steep edge they take in its tail.", "The rest of the states lies in shells that aren't named, such as most elements' outer s, or in no orbital, as between the atoms. Most metals' empty p shells aren't projected on, so their neighbours' counts and shares take in part of that weight.", "The d shell of La is wide enough to take in part of the neighbours' states, so its weight in the filled states and at the Fermi level can be too high.", "The f shell of La is empty in the free atom, so its count is mixed in from other states, and its weight in the filled states and at the Fermi level depends much on the projection."], "caution": "The crystal's structure or ground state is in some doubt; see the notes after the results.", "structure": {"cell": {"a": 3.815, "b": 5.008, "c": 5.471}, "sites": [["La", "1a", 0, 0, 0], ["La", "1b", 0, 0.5, 0.3863], ["Zn", "1c", 0.5, 0, 0.535], ["Al", "1d", 0.5, 0.5, 0.8613]], "relaxed_in": "r²SCAN", "starting_structure": "a calculated one from the Alexandria database"}, "values": {"filled_shells": {"La 5d": {"electrons_per_atom": 2.5, "centre_eV": -1.7, "lower_mark_eV": -4.7, "upper_mark_eV": -0.3}, "La 4f": {"electrons_per_atom": 0.2, "centre_eV": -0.93, "lower_mark_eV": -3.2, "upper_mark_eV": -0.1}, "Zn 3d": {"electrons_per_atom": 9.9, "centre_eV": -7.07, "lower_mark_eV": -7.1, "upper_mark_eV": -7.0}, "Al 3p": {"electrons_per_atom": 2.2, "centre_eV": -1.5, "lower_mark_eV": -4.0, "upper_mark_eV": -0.3}}, "states_at_the_fermi_level_per_eV_per_atom": 0.76, "mean_states_per_eV_per_atom_in_ranges_from_the_fermi_level": {"−1.5 to 0 eV": 0.84, "−0.3 to 0 eV": 0.84, "0 to 0.3 eV": 0.52, "0 to 1.5 eV": 0.9}, "shares_at_the_fermi_level_percent": {"La 5d": 63, "Al 3p": 16, "La 4f": 8, "Zn 3d": 1, "the rest": 13}, "states_at_the_fermi_level_per_eV_per_atom_of_its_element": {"La 5d": 0.95, "La 4f": 0.12, "Zn 3d": 0.016, "Al 3p": 0.48}}, "ground_state": {"method": "r²SCAN", "program": "our DFT code", "energy_above_hull_meV_per_atom": 37, "magnetic_order": "none"}, "notes_on_the_results": {"notes": ["Within 1.5 eV of the Fermi level the density of states, per eV and atom and averaged over about 0.1 eV, is highest (1.72) at the upper end of that range. Within 1.5 eV of the Fermi level it is lowest (0.43) at +0.25 eV.", "The remaining notes are on the crystal's structure and ground state.", "The crystal's relaxation moved far from the starting structure."]}, "run_times": {"this_property": ["Our DFT code, r²SCAN single point with density of states (4 atoms, 441 k-points, 2,652-point k-mesh for the density of states): 81 s on 4 vCPUs (Intel Xeon)."]}}